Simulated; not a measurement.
{"step": "N2H4* → NH2NH* + H*", "face": "Ni(111)", "about": "Part of a network of reactions for the thermal atomic layer deposition of Ni on itself. The slab was cut from the crystal at rev-vdW-DF2's lattice (a = 3.497 Å), and is 6.1 Å thick, with its lowest 50% of atoms held. It's a magnet in rev-vdW-DF2, with up to 0.7 μB on an atom, and the learned potentials that proposed its structures take no spin. In rev-vdW-DF2's tests of this slab with Cl, CO and an adatom, a finer k-mesh than the energies' moved an energy of adsorption by up to 0.01 eV (0.8%), a wider cell (where the site was the same) by 0.007 eV (0.4%), and more held layers by 0.01 eV (0.6%), where the percentages are of those energies' mean size. r²SCAN+rVV10 makes the clean slab a stronger magnet than rev-vdW-DF2 does (0.81 μB an atom against 0.65), and can stand apart on it: counted from CH₄ and H₂, it puts a C atom 0.48 eV higher, against at most 0.13 on the pure metals without spin.", "method": "Plane-wave PAW DFT in our DFT code. rev-vdW-DF2 made the structures and vibrations, from starts that learned potentials proposed, and r²SCAN+rVV10, optB88-vdW and RPBE are single points on those structures. optB88-vdW is close kin to rev-vdW-DF2, so their agreement shows little, and RPBE has no dispersion, so it binds large fragments too weakly. A star marks what is adsorbed. Each fragment is alone in its cell on a clean face, where a film that grows is crowded and rough. Energies are electronic, with no zero-point energy unless they say so. The slab is Ni64, with its lowest 32 atoms held, in a cell of 0.85 nm² by 22.5 Å, with a dipole correction. Its k-mesh is 2×2 shifted for structures and 3×3 shifted for energies, which are extrapolated from a Gaussian smearing of 0.2 eV. Each energy had a search for lower electronic states. rev-vdW-DF2's also tested for a magnet, and the other methods have spin only where it found one. Wavenumbers are with the slab held still, so by the reduced mass the stretch of a bond to one of its atoms is too low, by up to about half where that atom is much the lighter. Reactants and products are each at their lowest found, and apart, from runs that aren't among those timed here. Free molecules and solids were relaxed in rev-vdW-DF2 too, in cells and meshes of their own, and each method has one cutoff for them and the slab. Atoms count as bonded within 1.22 times the sum of their covalent radii plus 0.1 Å, and hollows of different stacking aren't told apart.", "search": "The learned potential PET-MAD began 18 scans and 40 guesses with the bonds half made, and refined the lowest, which it also tried at 24 other places. Another learned potential climbed from 32 copies of the lowest tops. DFT tried 4 of the lowest paths, and a lower one may exist. Moves between sites and conformers are taken to be faster than the step. One calculator jumped between all these structures, which is the likely cause of any warning on its trajectory's energy.", "known_errors": ["Against 15 barriers of small molecules on Ru, Rh, Ir and NiAl, derived from measurements (three are those of functionals that match molecular beams, one of them RPBE), the mean absolute error was 0.41 eV (46% of the mean size) in rev-vdW-DF2, 0.50 (55%) in r²SCAN+rVV10, 0.35 (39%) in optB88-vdW and 0.16 (18%) in RPBE. On average rev-vdW-DF2 put the 7 from the gas 0.56 eV (77%) too low, the 5 splittings on the surface 0.29 eV (31%) too low and the 3 recombinations 0.28 eV (22%) too high. In rev-vdW-DF2, 29 differences between them of over 0.2 eV (0.87 on average) were 58% off, and 86% had the right sign. So rev-vdW-DF2 missed our pass mark (0.2 eV and 25%, with differences under 50% off and 85% right in sign). RPBE met it. Trends between faces are barely tested. No measured case had a halogen, a precursor or a large ligand, or was on Mo or a silicide.", "A random 162 steps were searched again on PET-MAD alone, about three times as hard and from another seed. In rev-vdW-DF2 its top was over 0.1 eV lower (about 14% of a typical barrier) in 24, and that much higher in 11. Only 10 of the lower ones were converged saddles that lead to the products, and those were at most 0.5 eV lower.", "As a test of the program alone, VASP made r²SCAN+rVV10 single points on the same structures for 1099 steps of smaller fragments without spin. Its barriers differed from our DFT code's by a mean 0.004 eV (0.6% of their mean size), and by at most 0.03."], "outcome": "The top is a saddle that was converged on DFT's forces, with a negative curvature along its mode. DFT relaxations from its two sides gave the structures before and after it. Those could stop at 0.05 eV/Å, so either may be a shelf and no true minimum.", "top_above_the_reactants_eV": {"rev-vdW-DF2": 0.92, "r²SCAN+rVV10": 1.0, "optB88-vdW": 0.96, "RPBE": 0.99, "range": "0.08 eV, 8% of their mean size (0.08 eV without RPBE)"}, "top_above_the_free_molecule_eV": {"rev-vdW-DF2": -0.37, "r²SCAN+rVV10": -0.46, "optB88-vdW": -0.32, "RPBE": 0.6, "range": "1.06 eV, 242% of their mean size (0.14 eV without RPBE)", "signs": "differ, but only by RPBE's"}, "reaction_energy_eV": {"rev-vdW-DF2": -0.51, "r²SCAN+rVV10": -0.64, "optB88-vdW": -0.47, "RPBE": -0.36, "range": "0.28 eV, 57% of their mean size (0.17 eV without RPBE)", "signs": "agree"}, "rates": {"about": "By transition-state theory, at kT/h over the highest in free energy of the top and the two sides, with no tunnelling, diffusion or count of equivalent paths. Where two fragments meet, a constant is per site, and is to be multiplied by both coverages. The adsorbate's atoms vibrate harmonically on a rigid slab, with imaginary modes and those under 50 cm⁻¹ raised to that, which understates the entropy of what is loosely bound.", "°C": [200, 300, 400], "forward": {"rev-vdW-DF2_zero_point_change_to_the_top_eV": -0.26, "rev-vdW-DF2_prefactor_over_the_top_at_300_°C_per_s": "1.2e+13", "log10_rate_constant_per_s": {"rev-vdW-DF2": [6.0, 7.3, 8.2], "r²SCAN+rVV10": [5.1, 6.6, 7.6], "optB88-vdW": [5.5, 6.9, 7.9], "RPBE": [5.2, 6.6, 7.7], "range": [0.9, 0.7, 0.6], "range_without_RPBE": [0.9, 0.7, 0.6]}}, "backward": {"rev-vdW-DF2_zero_point_change_to_the_top_eV": -0.12, "rev-vdW-DF2_prefactor_over_the_top_at_300_°C_per_s": "5.9e+13", "log10_rate_constant_per_s": {"rev-vdW-DF2": [-0.3, 2.3, 4.1], "r²SCAN+rVV10": [-2.5, 0.5, 2.5], "optB88-vdW": [-0.3, 2.3, 4.1], "RPBE": [0.5, 3.0, 4.7], "range": [3.0, 2.5, 2.2], "range_without_RPBE": [2.2, 1.8, 1.6]}}, "from_the_gas": {"about": "Of an ideal gas that is trapped at every collision, and then either leaves or takes this step, on 15 sites a nm².", "collisions_per_site_and_s_at_10_Pa": [14000.0, 13000.0, 12000.0], "log10_chance_per_collision": {"rev-vdW-DF2": [0.0, 0.0, -0.2], "r²SCAN+rVV10": [0.0, 0.0, 0.0], "optB88-vdW": [0.0, -0.1, -0.3], "RPBE": [-8.5, -7.6, -6.9], "range": [8.5, 7.6, 6.9], "range_without_RPBE": [0.0, 0.1, 0.3]}}}, "in_rev-vdW-DF2": {"apart": {"N2H4*": "N to 1 Ni (×2)", "H*": "H to 3 Ni", "NH2NH*": "N to 2 Ni; N to 1 Ni"}, "along_the_path": {"before": {"eV_against_the_top_on_the_structures_mesh": -0.91, "parting_N1–H2_Å": 1.03, "bonded": "N to 1 Ni (×2)"}, "top": {"eV_against_the_top_on_the_structures_mesh": 0.0, "parting_N1–H2_Å": 1.57, "bonded": "N to 1 Ni (×2); H to 2 Ni"}, "after": {"eV_against_the_top_on_the_structures_mesh": -1.4, "parting_N1–H2_Å": 3.96, "bonded": "N to 2 Ni; H to 3 Ni; N to 1 Ni"}}, "at_the_top": {"bonds_to_the_slab_Å": {"N1–Ni(s)": [1.91], "H2–Ni(s)": [1.7, 1.82], "N4–Ni(s)": [2.01]}, "own_bonds_Å": {"N1–H3": 1.03, "N1–N4": 1.44, "N4–H5": 1.03, "N4–H6": 1.03}, "bader_charge_e": -0.19, "bader_charges_e": {"N1": -0.66, "H2": 0.04, "H3": 0.36, "N4": -0.68, "H5": 0.37, "H6": 0.38}, "work_function_eV": {"clean": 5.33, "with_it": 4.09}, "d_band_centre_of_the_bonded_atoms_when_clean_eV": -1.46, "moment_of_the_cell_μB": {"clean": 41.45, "with_it": 40.85}, "largest_move_of_a_slab_atom_Å": 0.12, "wavenumbers_cm-1": "1035i 95 169 200 319 370 437 528 592 874 966 1043 1185 1273 1553 3260 3333 3341", "structure_Å": "N1 0.00 0.00 1.89; H2 -1.33 0.37 1.15; H3 -0.15 -0.52 2.76; N4 0.88 1.13 2.03; H5 0.44 1.89 2.57; H6 1.76 0.85 2.49; Ni(s) 0.08 -0.63 0.09; Ni(s) -2.43 -0.56 0.03; Ni(s) -1.25 1.60 -0.03; Ni(s) 1.29 1.59 0.12"}}, "notes": ["No barrier was sought between the gas and its adsorbed state."], "run_times": ["a search for a fragment's poses with the learned potential PET-MAD (70 atoms): 105 s on 16 vCPUs (AMD EPYC).", "a search for a step's saddles with the learned potential PET-MAD (70 atoms): 947 s on 16 vCPUs (AMD EPYC).", "rev-vdW-DF2 search for a saddle and its ends in our DFT code, with the learned potential PET-MAD choosing the steps, 2 runs (70 atoms): 1,689 to 2,302 s each on 16 vCPUs (Intel Xeon).", "rev-vdW-DF2 relaxation of a slab in our DFT code (64 atoms): 78 s on 16 vCPUs (AMD EPYC).", "rev-vdW-DF2 single point on a slab in our DFT code, with a search for lower electronic states, 3 runs (64 to 70 atoms): 145 to 275 s each on 16 vCPUs (AMD EPYC, Intel Xeon).", "r²SCAN+rVV10 single point on a slab in our DFT code, with a search for lower electronic states, 2 runs (64 to 70 atoms): 483 to 550 s each on 16 vCPUs (AMD EPYC, Intel Xeon).", "optB88-vdW single point on a slab in our DFT code, with a search for lower electronic states, 2 runs (64 to 70 atoms): 158 to 281 s each on 16 vCPUs (AMD EPYC).", "RPBE single point on a slab in our DFT code, with a search for lower electronic states, 2 runs (64 to 70 atoms): 118 to 316 s each on 16 vCPUs (AMD EPYC, Intel Xeon).", "searches for saddles and their ends with a learned potential, and not DFT (70 atoms): 22 s on one shared H100.", "rev-vdW-DF2 force constants of an adsorbate by finite differences in our DFT code (70 atoms): 690 s on 16 vCPUs (AMD EPYC)."]}